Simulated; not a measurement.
{"formula": "Hf2V3Ga", "space_group": "R-3m", "property": "magnetic moments under pressure", "method": {"name": "r²SCAN, from cells of slightly less and more volume with the shape and atoms relaxed, at 0 K", "program": "dft", "known_error": "In our tests of r²SCAN on three strongly magnetic metals, the net moment's fall with pressure was within 12% of the measured one in two of them, but three times too small in YFe₂, and in 29 crystals whose d ln m/d ln V was 1 or more, another meta-GGA found no magnetic order in half, and typically differed by a factor of two in the rest."}, "notes": ["r²SCAN can give V, Cr or Mn moments that are too large, or that the real metal lacks, and may then make it far too soft. In one test, on ten metals in which a third or more of the atoms were of those elements and had at least 1 μB, three bulk moduli were 24 to 43% below the measured ones, and the rest within 18%.", "The values leave out spin–orbit coupling.", "The remaining notes are on the crystal's structure and ground state.", "r²SCAN can give a metal moments that are too large, or that the real one lacks, and can choose the wrong order."], "caution": "The crystal's structure or ground state is in some doubt; see the notes after the results.", "values": {"log_moment_slope_with_log_volume": 4.0, "hydrostatic_bulk_modulus_GPa": 114}, "structure": {"cell": {"a": 5.185, "c": 12.969}, "sites": [["Hf", "6c", 0, 0, 0.3753], ["V", "9d", 0.5, 0, 0.5], ["Ga", "3a", 0, 0, 0]], "relaxed_in": "r²SCAN", "starting_structure": "a calculated one from the Alexandria database"}, "ground_state": {"method": "r²SCAN", "program": "dft", "energy_above_hull_meV_per_atom": 40, "magnetic_order": "ferrimagnetic"}, "notes_on_the_results": {"notes": ["With 2% less and more volume (steps of 0.02 in ln V), and the shape and atoms relaxed, in the same magnetic order, the pressure changes by +2.32 and −2.24 GPa, which is a bulk modulus of 114 GPa. Each 1% of volume changes a by 0.41% and c by 0.18%.", "The integral of the spin density's size, which is 0.83 μB per atom, changes by −8.67% when squeezed and by +7.32% when stretched, so d ln m/d ln V is 4.00. The net moment changes by −0.118 and +0.088 μB per formula unit.", "The remaining notes are on the crystal's structure and ground state.", "A non-collinear magnetic order, of which none was calculated, is likely to be lower.", "In its magnetic order, a distortion strains the crystal by up to 0.9%, which is averaged out in the structure that is given."]}, "run_times": {"this_property": ["r²SCAN relaxation in a fixed cell, 9 runs (6 atoms, 945 k-points, spin-polarised): from 51 s (2 steps) to 96 s (3 steps) on 16 vCPUs (Intel Xeon), summing to 10 min."]}}